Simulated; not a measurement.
{"formula": "Mg3Cu4Al7", "space_group": "C2/m", "property": "optical response and colour of a metal", "method": {"name": "r²SCAN", "program": "dft", "known_error": "In our tests on 21 metals, its reflectance near 633 nm missed the measured one by 4 percentage points in the median, but by 19 to 28 in copper, TiN and AuAl₂, and in an earlier test by 38 in VN."}, "notes": ["The spectrum is that of independent particles, without local fields or spin–orbit coupling. The free electrons' damping isn't calculated, but taken as 0.1 eV. The transitions between bands are smeared by 0.1 eV, and their lifetimes, which would smooth peaks and dips, are left out.", "A reflectance is a flat surface's at normal incidence, and the colour is that of its mirror reflection in daylight. They and ε are means over polarisations. The film is free-standing and has that mean ε, and the sunlight is AM1.5G. The sphere is far smaller than the wavelength, and a value for a range is a mean over photon energy. The dip is the lowest clear local minimum from 390 to 750 nm, and its place is only rough.", "r²SCAN puts the filled d bands of Cu too high, so any transitions from them begin too low, in a true metal by some tenths of an eV.", "The lowest plasmon is taken as the first energy at which ε₁ rises through zero with an ε₂ under 2, or under 5 if that zero is sharp. The strongest peak of energy loss can lie far higher. Over 8 eV ε₁ often grazes zero, so the plasmon can be many eV wide, and another zero could have counted. Its energy hasn't been tested against measurement."], "structure": {"cell": {"a": 14.427, "b": 4.006, "c": 9.361, "beta": 123.73}, "sites": [["Mg", "2a", 0, 0, 0], ["Mg", "4i", 0.3082, 0, 0.2982], ["Cu", "4i", 0.1106, 0, 0.8198], ["Cu", "4i", 0.3309, 0, 0.7341], ["Al", "2c", 0, 0, 0.5], ["Al", "4i", 0.1655, 0, 0.4248], ["Al", "4i", 0.3192, 0, 0.9857], ["Al", "4i", 0.4887, 0, 0.7006]], "relaxed_in": "r²SCAN", "starting_structure": "a calculated one from the Alexandria database"}, "values": {"unscreened_plasma_energy_of_free_electrons_eV": 5.73, "least_unscreened_plasma_energy_over_polarisations_eV": 4.94, "polarisation_of_plasmon_and_onset": "in the direction in which the crystal conducts best", "lowest_plasmon_eV": 14.83, "interband_onset_eV": null, "reflectance_percent": {"450 nm": 76, "550 nm": 72, "633 nm": 73, "650 nm": 73}, "permittivity_at_633_nm": {"ε1": -20, "ε2": 33}, "dip_in_reflectance": {"wavelength_nm": 740, "reflectance_percent": 71}, "interband_ε2": {"0.5 eV": 106, "0.75 eV": 72, "1 eV": 63, "1.25 eV": 49, "1.5 eV": 40, "2 eV": 31, "3 eV": 13, "5 eV": 3.6}, "plasmonic_quality_−ε1/ε2_at_633_nm": 0.59, "colour_CIELAB": {"L*": 88, "a*": 1, "b*": -2, "C*": 3}, "sunlight_absorbed_by_an_opaque_piece_percent": 25, "daylight_through_a_10_nm_film_percent": 13, "width_of_hyperbolic_range_eV": 0.0, "absorption_of_a_small_sphere_in_water_um2_per_um3": {"400 to 700 nm": 8.0, "700 to 1350 nm": 2.8}, "mean_interband_ε2_from_800_to_2500_nm": 63}, "ground_state": {"method": "r²SCAN", "program": "dft", "energy_above_hull_meV_per_atom": 73, "magnetic_order": "none"}, "notes_on_the_results": {"notes": ["The free electrons' plasma energy is 5.73 eV (6.6 along b, 5.5 at 45° from a and 4.9 at 11° from c). The plasmon is given for light polarised in the direction in which the crystal conducts best. With the transitions between bands, the lowest plasmon lies at 14.83 eV, where that polarisation's ε₁ rises through zero and ε₂, with the free electrons' part, is 0.38.", "For light polarised in the direction in which the crystal conducts best, the ε₂ of the transitions between bands is already over 1 at 0.3 eV, the lowest energy that is looked at, so no onset is given. A clear window, in which it stays under 1 just above the plasmon, is looked for only where the plasmon lies under 5 eV.", "At 633 nm, by axis, ε is −32 + 30i at 13° from a, −15 + 44i at 21° from c and −11 + 26i along b. Depending on the polarisation, the reflectance runs from 67 to 81%, a contrast of 14 points.", "The absorption of a small sphere of it in water has no strong, clear peak between 0.5 and 5 eV, but rises to 105 μm² per μm³ by 5 eV. The sphere's plasmon needs ε₁ near −3.5 and a small ε₂."]}, "run_times": {"this_property": ["r²SCAN single point with independent-particle optics (14 atoms, 288 k-points, 134 bands, k·p interpolation between the k-points): 61 s on 16 vCPUs (AMD EPYC)."]}}